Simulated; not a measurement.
{"formula": "C12H10N2O4S", "space_group": "P-1", "property": "effective masses", "method": {"name": "r²SCAN+rVV10 without spin–orbit coupling or phonons, as the bare bands' conductivity masses, averaged over each edge's carriers at 300 K", "program": "The DFT code and BoltzTraP2 26.3.1"}, "notes": ["A carrier's mass is the harmonic mean over directions.", "The distance to the next band is the least at one k-point, among the states within 0.1 eV of the edge.", "A density-of-states mass gives the effective density of states at 300 K, and can lie under the conductivity mass where a band isn't parabolic.", "Values are capped at 50 mₑ. A heavier mass is only rough, and the interpolation's noise can make it far too light.", "Coordinates of k are in the reciprocal axes of the conventional cell.", "The remaining notes are on the crystal's structure and ground state.", "In a crystal of molecules, the gap in r²SCAN+rVV10 was typically 35 to 45% narrower than by G₀W₀ in our tests."], "structure": {"cell": {"a": 8.011, "b": 8.363, "c": 9.365, "alpha": 85.8, "beta": 68.79, "gamma": 76.26}, "sites": [["C", "2i", 0.0072, 0.3998, 0.2231], ["C", "2i", 0.0495, 0.5461, 0.1601], ["C", "2i", 0.1691, 0.1392, 0.537], ["C", "2i", 0.1245, 0.2515, 0.1562], ["C", "2i", 0.2271, 0.0321, 0.6392], ["C", "2i", 0.2431, 0.2767, 0.4857], ["C", "2i", 0.2064, 0.5451, 0.0306], ["C", "2i", 0.2819, 0.249, 0.0293], ["C", "2i", 0.327, 0.3953, 0.9619], ["C", "2i", 0.3583, 0.0617, 0.6923], ["C", "2i", 0.3747, 0.3072, 0.5369], ["C", "2i", 0.4306, 0.1994, 0.6402], ["H", "2i", -0.0365, 0.664, 0.2081], ["H", "2i", 0.1136, 0.5995, 0.6753], ["H", "2i", 0.065, 0.1171, 0.4975], ["H", "2i", 0.0971, 0.1344, 0.2034], ["H", "2i", 0.172, 0.9239, 0.6783], ["H", "2i", 0.1976, 0.361, 0.4068], ["H", "2i", 0.3729, 0.1323, 0.9833], ["H", "2i", 0.4048, 0.977, 0.7703], ["H", "2i", 0.4327, 0.4136, 0.497], ["H", "2i", 0.5029, 0.491, 0.2072], ["O", "2i", 0.12, 0.8279, 0.0258], ["O", "2i", 0.2767, 0.6841, 0.4138], ["O", "2i", 0.3395, 0.9008, 0.2169], ["O", "2i", 0.3798, 0.7099, 0.8582], ["N", "2i", 0.2361, 0.7041, 0.9692], ["N", "2i", 0.4831, 0.3942, 0.8334], ["S", "2i", 0.4046, 0.7587, 0.2936]], "relaxed_in": "r²SCAN+rVV10", "starting_structure": "a measured one from the Crystallography Open Database"}, "values": {"electron_mass_mₑ": 28, "electron_masses_by_direction_mₑ": {"at 4° from a": 16, "at 4° from the normal to the ac plane": 24, "normal to the ab plane": "over 50"}, "electron_density_of_states_mass_mₑ": 12, "effective_density_of_conduction_states_at_300_K_per_cm3": 1e+21, "conduction_bottom_at": "zone-boundary point k = (0.5, 0, 0)", "distance_to_the_next_conduction_band_eV": 0.13, "hole_mass_mₑ": 5.1, "hole_masses_by_direction_mₑ": {"along a": 1.7, "at 5° from the normal to the ac plane": "over 50", "at 4° from the normal to the ab plane": "over 50"}, "hole_density_of_states_mass_mₑ": 8.3, "effective_density_of_valence_states_at_300_K_per_cm3": 5.9e+20, "valence_top_at": "zone-boundary point k = (0, 0.5, 0)", "distance_to_the_next_valence_band_eV": 0.4}, "ground_state": {"method": "r²SCAN+rVV10", "program": "dft", "energy_above_hull_meV_per_atom": 361, "magnetic_order": "none"}, "notes_on_the_results": {"notes": ["Electrons, whose edge lies at the zone-boundary point k = (0.5, 0, 0): 15.5 mₑ at 4° from a, 23.6 at 4° from the normal to the ac plane and 640 normal to the ab plane, with a harmonic mean of 27.7. Their density-of-states mass, with all bands and valleys, is 11.9 mₑ. At the edge's own wavevector, the next band lies 0.18 eV higher. Among the states within 0.1 eV of the edge, that vertical distance falls to about 0.13 eV.", "Holes, whose edge lies at the zone-boundary point k = (0, 0.5, 0): 1.74 mₑ along a, 110 at 5° from the normal to the ac plane and 320 at 4° from the normal to the ab plane, with a harmonic mean of 5.11. Their density-of-states mass, with all bands and valleys, is 8.25 mₑ. At the edge's own wavevector, the next band lies 0.57 eV lower. Among the states within 0.1 eV of the edge, that vertical distance falls to about 0.40 eV.", "The remaining notes are on the crystal's structure and ground state.", "Its volume ends 8% smaller and its cell's c ends 6% shorter than in the measured structure from which it began. The calculation leaves out thermal and zero-point expansion."], "on_the_method": {"known_error": "We have no test on crystals of molecules or on bands as narrow as its electrons' and holes', whose masses depend strongly on the functional, and whose real carriers often hop as small polarons."}}, "run_times": {"this_property": ["r²SCAN+rVV10 single point with band energies, 4 runs (58 atoms, 18 k-points): from 13 s (bands at 51 k-points) to 1.9 min (bands at 320 k-points) on 16 vCPUs, summing to 4.6 min.", "BoltzTraP2, band interpolation and Boltzmann transport (58 atoms, 4 bands, 312 irreducible k-points): 3 s on 4 vCPUs (AMD EPYC).", "Together these used 74 vCPU-minutes."]}}